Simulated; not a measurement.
{"material": "amorphous SiO₂/largely crystalline HfO₂ with an oxide layer of Nd", "family": "dipole layers between amorphous silica and largely crystalline hafnia", "design": {"dopant": "Nd", "codopant": null, "share": 50}, "added_cations_1e14_per_cm2": {"Nd": 7.26}, "method": "Learned potentials made this structure. NEP89 quenched the two films, and PET-MAD relaxed them, and then, with every mass set to 25 u, melted the middle of the stack at 5000 K, held it at 3200 K for 4.5 ps, cooled it to 1400 K in 9 ps and then to 100 K, and relaxed it. r²SCAN in our DFT code at 500 eV (PAW, Γ point, dipole correction) then relaxed it for up to 12 steps, towards 0.12 eV/Å. Atoms tagged 0 stayed where the potentials put them, and those tagged 2 moved as one body. The undoped stacks' and crystalline oxides' values were calculated beforehand in our DFT code, with the same PAW files. A threshold shift is the vacuum step of a blank, which is the same stack with a layer of HfO₂, less this stack's. The learned potential is poor for open 4f shells, so it melted La in place of Nd, and only the DFT relaxation tells the two apart. There Nd is trivalent, with its 4f electrons held in the core, so their levels are left out of the gap.", "check_against_measurements": "This method missed its check: for six elements, differences between mean shifts were 0.32 V off, where 0.25 was allowed and predicting no change gives 0.44. That supports a large change's direction, and not its size. The other quantities are unchecked. No measured shift was compared for Nd.", "limits": "There is no silicon channel, gate metal or fixed charge, and the layer was put at the interface by hand. The potentials have no explicit long-range electrostatics. PET-MAD's energies favour large dipoles more than r²SCAN's do, so it probably exaggerates differences between layers. The slab's free faces can set its gap. The melt's height is fixed by an assumed volume for each oxide, which the added thickness mostly repeats.", "note": "This is one small glass. Its step scatters from glass to glass by 0.6 to 1.2 V, depending on the layer, so only the mean of many is a prediction. A state's shares are as our DFT code divides it among the atoms, and another division would give other shares.", "caution": "Some of these results are doubtful; see the notes after them.", "zero_of_the_shifts": "The blank only adds HfO₂ to HfO₂, which should shift nothing, yet its vacuum step lies 0.26 ± 0.05 V from that of the stack with no layer, for an unknown cause. So the zero of these shifts is unsure by about that much, and those from the blank were mostly more negative than the measured ones.", "threshold_shift_of_all_cells_V": {"mean": -0.508, "standard_error": 0.069, "cells": 127, "mean_from_the_stack_with_no_layer": -0.242}, "r2SCAN": {"vacuum_step_hafnia_less_silica_eV": -0.9, "slab_gap_eV": 4.122, "highest_filled_state_shares": {"O": 0.95, "Si": 0.04, "Hf": 0.0, "Nd": 0.01}, "lowest_empty_state_shares": {"O": 0.4, "Si": 0.0, "Hf": 0.6, "Nd": 0.0}, "threshold_shift_V": -0.439, "largest_force_left_eV_per_angstrom": 0.51, "dopants": {"Nd": {"effective_coordination_number": 5.41, "oxygen_bond_angstrom": 2.399, "share_of_its_oxygens_on_Si": 0.73, "share_of_its_oxygens_on_Hf": 0.45}}, "Si_O_Si_bridges": 35, "oxygens_on_one_Si": 26, "O_O_bonds": 0}, "structure_from_the_learned_potentials": {"cell_angstrom": [10.5, 10.5, 30.0], "elements": "O Si O O O O Si O O O Si O O O Si O O Si O Si O Si O O O Si O Si Si O Si Si O O O O Si O O O O O Si O O O O O Si Si Si Si O O O O O O O O Si O O Si Si Si O O Si O Si O Hf O O O Hf Hf Hf O O O Hf Hf O O O Hf Hf O O Hf O O O O Hf O O Hf Hf Hf O O O O O O Hf O Hf O O O O O Hf O Hf Hf O Hf O Hf O O O O O O Hf O Hf O O O O O Hf Hf O O O O O O Nd Nd Nd Nd Nd Nd O O Nd O O O Nd O O O O O", "tags": "10101111011001011011101010001011110111000010000100101010010000010110110022222221112212211212111112211222112221112121212121212121221122121211121111111111111111111111", "positions_angstrom": [[3.5, 2.748, 12.585], [9.276, 6.598, 9.012], [4.666, 8.564, 11.166], [2.996, 5.014, 5.295], [10.112, 1.234, 9.655], [7.031, 8.564, 12.564], [9.909, 7.17, 17.773], [1.535, 0.979, 13.399], [1.563, 6.036, 7.026], [8.848, 6.22, 10.522], [1.88, 7.453, 12.252], [9.256, 2.443, 7.579], [2.486, 1.594, 9.019], [8.837, 0.799, 15.77], [8.118, 1.306, 7.468], [8.373, 10.253, 10.949], [5.139, 3.61, 15.564], [5.619, 5.34, 8.566], [1.353, 2.302, 11.195], [3.449, 9.458, 10.731], [5.764, 4.299, 18.78], [3.418, 9.474, 7.549], [9.073, 0.566, 18.408], [8.483, 7.932, 8.493], [1.291, 8.01, 13.72], [4.455, 5.193, 5.998], [5.246, 6.572, 5.635], [1.819, 4.564, 6.362], [2.441, 1.588, 12.178], [4.248, 5.209, 7.656], [8.155, 10.008, 14.986], [1.0, 2.151, 9.632], [8.953, 6.438, 13.113], [9.858, 4.21, 12.081], [0.328, 7.123, 8.958], [7.678, 4.377, 15.132], [7.245, 10.071, 12.156], [3.281, 0.434, 11.427], [0.644, 3.569, 8.866], [4.739, 2.2, 7.712], [10.146, 8.079, 6.584], [4.772, 8.794, 6.973], [8.603, 1.587, 17.189], [6.522, 4.073, 8.047], [7.016, 1.912, 6.434], [3.622, 9.763, 9.152], [6.17, 6.789, 8.094], [8.084, 2.36, 11.149], [5.922, 2.996, 6.956], [5.887, 7.631, 6.72], [8.524, 1.168, 10.166], [8.675, 8.676, 7.068], [0.721, 6.421, 11.767], [8.685, 10.321, 7.117], [2.081, 8.645, 11.181], [0.257, 4.085, 6.259], [2.465, 3.141, 6.883], [5.74, 7.926, 19.024], [2.119, 8.528, 7.402], [7.323, 1.287, 8.883], [10.026, 3.853, 7.713], [3.101, 0.407, 6.816], [5.366, 3.873, 5.696], [9.72, 5.775, 11.85], [0.922, 7.451, 7.465], [1.96, 1.059, 14.992], [3.023, 5.62, 16.209], [9.201, 5.213, 8.113], [6.199, 4.21, 14.452], [5.472, 5.153, 10.146], [3.167, 1.871, 7.564], [7.318, 8.254, 6.23], [9.76, 2.516, 23.176], [8.405, 9.52, 24.636], [3.154, 6.015, 24.646], [8.405, 6.015, 24.637], [9.773, 6.014, 23.169], [7.103, 4.263, 24.275], [9.773, 9.517, 23.167], [5.874, 6.1, 16.721], [6.531, 3.143, 13.247], [3.199, 6.617, 12.659], [1.858, 7.765, 24.276], [7.11, 7.766, 24.267], [9.972, 2.008, 21.022], [8.346, 0.78, 22.686], [5.955, 2.518, 24.704], [8.375, 0.895, 20.484], [4.432, 4.644, 17.243], [3.097, 4.258, 22.695], [2.935, 4.486, 18.873], [1.85, 0.768, 24.283], [10.375, 8.226, 18.936], [4.283, 0.519, 18.917], [7.089, 2.084, 17.317], [2.238, 9.672, 20.535], [10.196, 7.096, 14.524], [0.702, 2.516, 24.705], [5.626, 4.263, 22.891], [3.618, 2.357, 19.436], [2.651, 5.298, 20.658], [4.52, 6.016, 23.173], [0.377, 4.263, 22.893], [5.965, 6.021, 24.696], [10.06, 5.59, 18.047], [10.226, 9.729, 21.093], [3.109, 7.768, 22.691], [5.624, 0.77, 22.891], [4.508, 2.517, 23.182], [4.753, 2.83, 20.99], [1.226, 0.938, 20.922], [4.567, 5.762, 21.114], [5.966, 9.514, 24.697], [7.242, 6.033, 20.586], [5.635, 7.767, 22.879], [1.314, 1.093, 18.844], [7.103, 0.768, 24.274], [9.533, 2.917, 17.14], [4.52, 9.517, 23.175], [6.369, 7.939, 17.142], [3.146, 2.519, 24.664], [1.012, 8.035, 20.668], [8.347, 4.257, 22.687], [6.312, 4.252, 20.732], [0.713, 6.019, 24.7], [8.313, 7.323, 17.446], [3.154, 9.519, 24.647], [2.7, 7.22, 19.786], [0.376, 0.77, 22.892], [3.095, 0.779, 22.696], [0.556, 10.144, 17.833], [0.539, 5.306, 14.948], [1.852, 4.263, 24.282], [8.397, 2.518, 24.655], [1.894, 2.646, 15.301], [0.387, 7.766, 22.882], [7.39, 2.585, 20.343], [8.36, 7.768, 22.682], [3.86, 9.024, 19.29], [6.56, 7.951, 20.875], [4.817, 9.135, 21.073], [0.712, 9.513, 24.698], [0.97, 0.156, 15.958], [2.222, 9.129, 17.895], [4.594, 8.911, 17.041], [0.318, 7.661, 16.504], [2.919, 4.648, 13.961], [5.772, 6.842, 11.905], [2.72, 8.355, 15.836], [7.824, 4.627, 17.499], [5.602, 2.535, 11.149], [8.857, 2.794, 13.407], [6.015, 0.516, 11.749], [2.129, 2.698, 20.702], [1.09, 4.096, 16.986], [9.092, 8.747, 14.842], [0.82, 6.06, 21.106], [5.352, 5.412, 13.774], [5.09, 0.941, 16.61], [3.757, 2.7, 17.432], [7.534, 9.58, 20.508], [7.897, 0.288, 13.55], [6.85, 9.605, 15.887], [3.361, 0.248, 15.171]]}, "structure_after_r2SCAN": {"cell_angstrom": [10.5, 10.5, 30.0], "elements": "O Si O O O O Si O O O Si O O O Si O O Si O Si O Si O O O Si O Si Si O Si Si O O O O Si O O O O O Si O O O O O Si Si Si Si O O O O O O O O Si O O Si Si Si O O Si O Si O Hf O O O Hf Hf Hf O O O Hf Hf O O O Hf Hf O O Hf O O O O Hf O O Hf Hf Hf O O O O O O Hf O Hf O O O O O Hf O Hf Hf O Hf O Hf O O O O O O Hf O Hf O O O O O Hf Hf O O O O O O Nd Nd Nd Nd Nd Nd O O Nd O O O Nd O O O O O", "tags": "10101111011001011011101010001011110111000010000100101010010000010110110022222221112212211212111112211222112221112121212121212121221122121211121111111111111111111111", "positions_angstrom": [[3.676, 2.984, 12.408], [9.276, 6.598, 9.012], [4.796, 8.776, 11.231], [2.996, 5.014, 5.295], [10.167, 1.216, 9.628], [7.148, 8.696, 12.654], [10.376, 7.406, 17.61], [1.838, 1.206, 13.411], [1.563, 6.036, 7.026], [8.894, 6.342, 10.576], [2.161, 7.537, 12.189], [9.256, 2.443, 7.579], [2.486, 1.594, 9.019], [9.318, 1.174, 15.47], [8.118, 1.306, 7.468], [8.382, 10.276, 10.881], [5.347, 3.958, 15.24], [5.619, 5.34, 8.566], [1.402, 2.357, 11.187], [3.56, 9.607, 10.743], [6.255, 4.531, 18.66], [3.418, 9.474, 7.549], [9.537, 0.911, 18.152], [8.483, 7.932, 8.493], [1.975, 8.091, 13.752], [4.455, 5.193, 5.998], [5.246, 6.572, 5.635], [1.819, 4.564, 6.362], [2.619, 1.786, 12.11], [4.248, 5.209, 7.656], [8.677, 10.276, 14.816], [1.024, 2.163, 9.638], [9.087, 6.532, 13.286], [10.053, 4.404, 12.026], [0.328, 7.123, 8.958], [7.958, 4.505, 14.965], [7.349, 10.185, 12.173], [3.434, 0.617, 11.353], [0.644, 3.569, 8.866], [4.739, 2.2, 7.712], [10.146, 8.079, 6.584], [4.772, 8.794, 6.973], [9.067, 1.918, 16.925], [6.522, 4.073, 8.047], [7.016, 1.912, 6.434], [3.622, 9.763, 9.152], [6.17, 6.789, 8.094], [8.212, 2.437, 11.061], [5.922, 2.996, 6.956], [5.887, 7.631, 6.72], [8.576, 1.186, 10.134], [8.675, 8.676, 7.068], [0.675, 6.832, 12.051], [8.685, 10.321, 7.117], [2.207, 8.775, 11.16], [0.257, 4.085, 6.259], [2.465, 3.141, 6.883], [6.454, 8.394, 18.833], [2.119, 8.528, 7.402], [7.323, 1.287, 8.883], [10.026, 3.853, 7.713], [3.101, 0.407, 6.816], [5.366, 3.873, 5.696], [9.766, 5.955, 11.941], [0.922, 7.451, 7.465], [2.355, 1.321, 14.965], [3.443, 5.956, 16.09], [9.201, 5.213, 8.113], [6.493, 4.579, 14.249], [5.533, 5.181, 10.146], [3.167, 1.871, 7.564], [7.318, 8.254, 6.23], [10.556, 2.963, 22.983], [9.201, 9.967, 24.444], [3.95, 6.463, 24.454], [9.2, 6.462, 24.445], [10.568, 6.462, 22.976], [7.899, 4.71, 24.083], [10.568, 9.964, 22.975], [6.391, 6.34, 16.594], [6.75, 3.593, 12.962], [3.346, 6.461, 12.195], [2.654, 8.212, 24.084], [7.905, 8.213, 24.075], [10.745, 2.469, 20.85], [9.142, 1.227, 22.493], [6.751, 2.965, 24.512], [9.135, 1.389, 20.286], [4.896, 4.986, 17.04], [3.892, 4.705, 22.502], [3.516, 4.912, 18.675], [2.646, 1.215, 24.091], [10.829, 8.458, 18.789], [4.964, 0.905, 18.736], [7.537, 2.391, 17.034], [2.968, 10.054, 20.441], [10.664, 7.289, 14.344], [1.498, 2.963, 24.513], [6.421, 4.71, 22.699], [4.607, 2.822, 19.264], [3.368, 5.738, 20.467], [5.316, 6.463, 22.981], [1.172, 4.71, 22.7], [6.76, 6.468, 24.503], [10.496, 5.825, 17.902], [10.952, 10.162, 20.862], [3.904, 8.215, 22.499], [6.42, 1.217, 22.699], [5.304, 2.964, 22.99], [5.646, 3.187, 20.914], [1.998, 1.353, 20.692], [5.304, 6.158, 20.912], [6.761, 9.961, 24.505], [7.951, 6.484, 20.334], [6.431, 8.214, 22.687], [1.698, 1.4, 18.7], [7.899, 1.216, 24.082], [9.993, 3.249, 16.914], [5.315, 9.965, 22.983], [6.877, 8.219, 16.926], [3.942, 2.966, 24.472], [1.672, 8.446, 20.417], [9.143, 4.704, 22.494], [7.066, 4.706, 20.56], [1.509, 6.466, 24.507], [8.805, 7.563, 17.194], [3.95, 9.966, 24.455], [3.42, 7.616, 19.633], [1.172, 1.217, 22.7], [3.891, 1.227, 22.504], [0.97, 10.419, 17.77], [1.015, 5.522, 14.864], [2.647, 4.71, 24.09], [9.192, 2.965, 24.462], [2.327, 2.905, 15.284], [1.183, 8.214, 22.69], [8.205, 3.105, 20.019], [9.156, 8.215, 22.49], [4.521, 9.419, 19.148], [7.31, 8.435, 20.664], [5.566, 9.565, 20.882], [1.508, 9.96, 24.506], [1.384, 0.375, 15.903], [2.681, 9.447, 17.917], [5.084, 9.198, 16.905], [0.808, 7.872, 16.347], [3.303, 4.849, 13.925], [5.946, 7.012, 11.73], [3.105, 8.665, 15.836], [8.296, 4.872, 17.284], [5.758, 2.67, 11.111], [8.962, 2.929, 13.265], [6.143, 0.686, 11.88], [3.032, 3.019, 20.416], [1.562, 4.403, 16.914], [9.674, 9.066, 14.616], [1.52, 6.495, 20.918], [5.693, 5.871, 13.684], [5.546, 1.165, 16.446], [4.38, 3.015, 17.284], [8.256, 10.083, 20.379], [8.199, 0.485, 13.406], [7.42, 9.906, 15.8], [3.767, 0.527, 15.121]]}, "notes_on_the_results": {"known_limit": "Where our DFT code holds a lanthanide's 4f shell in the core, it uses pslibrary's PAW files with an added f projector. That projector was set by agreement with VASP, so a repeat in VASP isn't wholly independent. "}, "run_times": ["melt and quench of 2 cells with the learned potential PET-MAD, 64 runs (164 atoms): 2,869 to 5,592 s each on 4 vCPUs (AMD EPYC, Intel Xeon).", "r²SCAN relaxation in our DFT code, 127 runs (164 atoms): 146 to 1,504 s each on 16 vCPUs (AMD EPYC, Intel Xeon).", "HSE06 single point in our DFT code, 4 runs (164 atoms): 504 to 680 s each on 16 vCPUs (AMD EPYC, Intel Xeon)."]}